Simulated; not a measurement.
{"series": "Loss of OiPr from Zn(OiPr)Z as a radical, in the gas", "what_changes": "the ligand Z, which stays", "about": "These values are gathered from the members' own records, and the series may have further members that aren't given here. A pair of members is compared in the methods that have both. The methods disagree on it if two put it in opposite orders, each by more than any stated margin, and it's otherwise too close to tell if one is within that margin. Signs are counted likewise. A percentage is null where the mean size is within the margin. Agreement between methods doesn't show that they're right.", "quantities": [{"quantity": "the reaction's enthalpy at 298 K, in kJ/mol", "methods_and_checks": ["Single points, in Gaussian bases, on PBE0-D3(BJ) structures, with shared vibrational and spin–orbit terms. CCSD(T) is in a triple-zeta basis, with MP2's correction to quadruple zeta. A member may never have been made. The check that follows covers only the members that are marked as within it. On 36 measured main-group bond enthalpies (nearly all to H, halogens or alkyls, and none of them to Ga or In), ωB97M-V is off by a mean of 10 kJ/mol (3.1%), and passes the marks that were set beforehand."], "members": [{"member": "ZnH(OiPr) (Z = H)", "note": "ωB97M-V's reaction energy is 27 kJ/mol below CCSD(T)'s 409 (both electronic), so the main value is unsure.", "ωB97M-V": 369.8, "PBE0-D3(BJ)": 352.1, "r²SCAN-D4": 355.2, "ωB97M(2)": 381.4, "CCSD(T)": 396.4}, {"member": "ZnMe(OiPr) (Z = Me)", "ωB97M-V": 369.2, "PBE0-D3(BJ)": 352.1, "r²SCAN-D4": 354.5, "ωB97M(2)": 381.3, "CCSD(T)": 393.5}, {"member": "ZnCl(OiPr) (Z = Cl)", "note": "ωB97M-V's reaction energy is 27 kJ/mol below CCSD(T)'s 384 (both electronic), so the main value is unsure.", "ωB97M-V": 349.2, "PBE0-D3(BJ)": 332.5, "r²SCAN-D4": 335.0, "ωB97M(2)": 360.0, "CCSD(T)": 375.8}, {"member": "Zn(NMe2)(OiPr) (Z = NMe2, dimethylamido)", "ωB97M-V": 363.4, "PBE0-D3(BJ)": 344.0, "r²SCAN-D4": 341.8, "ωB97M(2)": 373.3, "CCSD(T)": 386.1}, {"member": "Zn(OiPr)2 (Z = OiPr, isopropoxo)", "ωB97M-V": 355.6, "PBE0-D3(BJ)": 338.3, "r²SCAN-D4": 338.3, "ωB97M(2)": 364.7, "CCSD(T)": 378.0}], "agreement": {"margin": 4.0, "all methods": {"on_each_member's_sign": {"agree": 5, "disagree": 0}, "on_each_pair's_order": {"agree": 7, "disagree": 0, "too_close_to_tell": 3}}, "PBE0-D3(BJ) against ωB97M-V": {"on_each_member's_sign": {"agree": 5, "disagree": 0}, "on_each_pair's_order": {"agree": 9, "disagree": 0, "too_close_to_tell": 1}, "mean_difference": -17.6, "mean_absolute_difference_as_percent_of_the_mean_size": 4.9, "mean_absolute_difference_in_changes_between_members_as_percent_of_their_mean_size": 10.9}, "r²SCAN-D4 against ωB97M-V": {"on_each_member's_sign": {"agree": 5, "disagree": 0}, "on_each_pair's_order": {"agree": 7, "disagree": 0, "too_close_to_tell": 3}, "mean_difference": -16.5, "mean_absolute_difference_as_percent_of_the_mean_size": 4.6, "mean_absolute_difference_in_changes_between_members_as_percent_of_their_mean_size": 31.9}, "ωB97M(2) against ωB97M-V": {"on_each_member's_sign": {"agree": 5, "disagree": 0}, "on_each_pair's_order": {"agree": 9, "disagree": 0, "too_close_to_tell": 1}, "mean_difference": 10.7, "mean_absolute_difference_as_percent_of_the_mean_size": 3.0, "mean_absolute_difference_in_changes_between_members_as_percent_of_their_mean_size": 14.1}, "CCSD(T) against ωB97M-V": {"on_each_member's_sign": {"agree": 5, "disagree": 0}, "on_each_pair's_order": {"agree": 8, "disagree": 0, "too_close_to_tell": 2}, "mean_difference": 24.5, "mean_absolute_difference_as_percent_of_the_mean_size": 6.8, "mean_absolute_difference_in_changes_between_members_as_percent_of_their_mean_size": 22.4}}}, {"quantity": "the length of the bond that breaks, in Å", "methods_and_checks": ["Relaxed in PBE0-D3(BJ), in the DFT code. On 33 measured gas-phase bond lengths, PBE0-D3(BJ) is off by a mean of 0.009 Å (0.5%), and passes the marks that were set beforehand."], "members": [{"member": "ZnH(OiPr) (Z = H)", "PBE0-D3(BJ)": 1.765}, {"member": "ZnMe(OiPr) (Z = Me)", "PBE0-D3(BJ)": 1.77}, {"member": "ZnCl(OiPr) (Z = Cl)", "PBE0-D3(BJ)": 1.759}, {"member": "Zn(NMe2)(OiPr) (Z = NMe2, dimethylamido)", "PBE0-D3(BJ)": 1.762}, {"member": "Zn(OiPr)2 (Z = OiPr, isopropoxo)", "PBE0-D3(BJ)": 1.759}]}]}